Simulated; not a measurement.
{"formula": "Sr2P6O17", "space_group": "P2_1", "property": "Pockels effect", "method": {"name": "r²SCAN perturbation theory for χ⁽²⁾, the Raman tensors, the Born charges and the vibrations at Γ, in a clamped cell at 0 K and at low optical frequency", "program": "The DFT code, with our own scripts for combining those by Veithen, Gonze and Ghosez's formula", "known_error": "In our tests on ten bulk crystals with gaps over 1.5 eV in r²SCAN, a main entry was typically 16% from the measured one and 0.6 to 1.3 times it, but three or four times off against films of AlN and GaN, and other entries were rougher."}, "notes": ["r is in Voigt's notation, with x along a, y along b and z normal to both. Symmetry gives the entries that aren't listed, and all change sign in the inverted crystal.", "Each largest value is over all polarisations of the light and directions of the field. The field's sense, which isn't given, is the one that makes r positive, and its parts' signs follow that.", "A field E changes the refractive index n by −n³rE/2.", "The electrons' and the ions' parts are given for the six largest entries only.", "The remaining notes are on the crystal's structure and ground state.", "The gap in r²SCAN is typically 20 to 30% too narrow, by our tests."], "values": {"largest_r_pm_per_V": 1.59, "largest_n3r_pm_per_V": 6.3, "largest_n3r_over_the_permittivity_along_the_field_pm_per_V": 0.89, "of_the_largest_r": {"light_polarised": "along b", "field": "along b", "electrons_part_pm_per_V": 0.19, "ions_part_pm_per_V": 1.4, "clamped_permittivity_along_the_field": 7.06, "vibrations_that_give_most": [{"frequency_cm-1": 90, "part_pm_per_V": 0.37, "kinetic_energy": "64% on O, 19% on P and 17% on Sr"}]}, "r_pm_per_V": {"r22": 1.59, "r32": 0.43, "r61": -0.23, "r63": 0.2, "r41": 0.18, "r12": -0.11, "r43": -0.08, "r52": 0.0}, "electrons_parts_pm_per_V": {"r22": 0.19, "r32": -0.08, "r61": -0.07, "r63": 0.08, "r41": 0.09, "r12": -0.07}, "ions_parts_pm_per_V": {"r22": 1.4, "r32": 0.52, "r61": -0.16, "r63": 0.12, "r41": 0.09, "r12": -0.05}, "refractive_indices_for_light_polarised": {"along b": 1.582, "at θ = 29° from z and φ = 0° from x": 1.584, "at θ = 61° from z and φ = 180° from x": 1.59}}, "structure": {"cell": {"a": 7.189, "b": 13.318, "c": 7.204, "beta": 105.33}, "sites": [["Sr", "2a", 0.19, 0, 0.3784], ["Sr", "2a", 0.2155, 0.7143, 0.6716], ["P", "2a", 0.0134, 0.7799, 0.1016], ["P", "2a", 0.2425, 0.4595, 0.0228], ["P", "2a", 0.2592, 0.4911, 0.4466], ["P", "2a", 0.318, 0.2695, 0.4985], ["P", "2a", 0.3243, 0.9666, 0.8817], ["P", "2a", 0.34, 0.1811, 0.8839], ["O", "2a", 0.079, 0.8212, 0.3], ["O", "2a", 0.0946, 0.552, 0.4727], ["O", "2a", 0.1238, 0.1846, 0.8908], ["O", "2a", 0.1443, 0.5239, 0.8617], ["O", "2a", 0.1464, 0.7505, 0.9882], ["O", "2a", 0.1521, 0.3537, 0.031], ["O", "2a", 0.1693, 0.1924, 0.4134], ["O", "2a", 0.2064, 0.3754, 0.4618], ["O", "2a", 0.2269, 0.979, 0.0359], ["O", "2a", 0.2553, 0.5065, 0.2223], ["O", "2a", 0.2469, 0.9033, 0.7091], ["O", "2a", 0.3517, 0.076, 0.7856], ["O", "2a", 0.3634, 0.2614, 0.7338], ["O", "2a", 0.4564, 0.5155, 0.5623], ["O", "2a", 0.455, 0.435, 0.0198], ["O", "2a", 0.479, 0.1921, 0.0709], ["O", "2a", 0.4942, 0.7748, 0.5459]], "relaxed_in": "r²SCAN", "starting_structure": "a measured one from the Crystallography Open Database"}, "ground_state": {"method": "r²SCAN", "program": "dft", "energy_above_hull_meV_per_atom": 0, "magnetic_order": "none"}, "notes_on_the_results": {"notes": ["The electrons' response keeps r²SCAN's own gap, which is about 6.3 eV on its k-mesh, though a mesh can miss the band edges. The cell is clamped, as above its acoustic resonances, so the part that a piezoelectric strain adds is left out.", "An assumed error of 0.06 eV/Å² in the force constants could change the largest r by about 0.27 pm/V.", "The product n³r is largest for about the same light and field as r.", "The ratio of n³r to the clamped permittivity along the field is largest for about the same light and field as r."]}, "run_times": {"this_property": ["r²SCAN DFPT Raman tensors and χ⁽²⁾ with their ground state (50 atoms, 6 k-points, 24-point k-mesh for the density and further k-points of its own for the field's response): 5.2 min on 16 vCPUs (Intel Xeon).", "r²SCAN DFPT Γ-point phonons, permittivity and Born charges with their ground state (50 atoms, 20 k-points, further k-points of its own for the field's response): 7.2 min on 16 vCPUs (AMD EPYC).", "Together these used 3.3 vCPU-hours."]}}